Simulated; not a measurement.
{"material": "amorphous Be₀.₉Ca₀.₁O₁ on 4H-SiC", "family": "amorphous insulators on GaN and silicon carbide", "design": {"channel": "4H-SiC", "host": "Be", "guest": "Ca", "share": 0.1, "nitrogen": 0}, "what": "one periodic stack of amorphous Be₀.₉Ca₀.₁O₁ and 4H-SiC(0001), with two interfaces", "formula": "Be62Ca7C120H24O81Si120", "method": "Quenched from the melt with the learned potential PET-MAD, and partly relaxed in r²SCAN with the channel's inner planes held. The barriers use this stack's line-up, HSE06 edges for the channel, and dielectric-dependent PBE0 edges for the vibrating glass. The channel is two mirrored halves, whose backs are capped with hydrogen and face each other across a gap.", "check_against_measurements": {"summary": "Barriers for holes were compared with 18 photoemission values from three groups, mostly of simple oxides on GaN. A change of insulator within one group's values was 0.63 eV off, against 1.03 eV for predicting no change, but among the metal oxides alone it was hardly better than predicting no change. Barriers for electrons failed the same check (1.6 eV off, no better than no change), and oxynitrides, the interface's own dipole and the other properties are unchecked.", "properties": {"barrier for holes": {"bar": "missed, with an error in a change of 0.63 eV, where 0.5 was allowed and predicting no change gives 1.03", "least_change_taken_as_resolved": "0.65 eV"}}, "failed": {"barrier for electrons": "an error in a change of 1.63 eV, against a bar of 0.50 and 1.60 for predicting no change"}}, "known_limit": "Against 12 measured cases on GaN and SiC, ten of this method's conduction edges were within about 0.8 eV, as often high as low. MgO's was about 3 eV too low, and that of an oxide of Al and Ti 1.5 eV too high. So a change in the barrier for electrons between insulators was no better than predicting none.", "caveats": ["By our own rule, a cell is partly crystallised if its cations' strongest Bragg peak is over half a perfect crystal's. Glassy ones have 0.15 to 0.4 of it, and some lie between.", "The hybrid's gaps of these glasses can miss those of real films by about 2 eV either way. Silica's is 9.9 eV against a measured 8.9 (Afanas'ev and Stesmans, 2000), and MgO's barriers on GaN are 2.3 eV for holes and 0.1 for electrons, against a measured 1.2 and 2.8 (Supardan and colleagues, 2019)."], "quench_ps": 13.8, "partly_crystallised": false, "strongest_bragg_peak_of_the_cations": 0.141, "barriers_ev": {"electrons": 1.625, "holes": 2.968}, "r2scan_gap_at_one_k_point_ev": 2.956, "largest_force_left_ev_angstrom": 0.035, "structure_from_learned_potential": {"lattice_angstrom": [[9.228, 5.328, 0.0], [-9.228, 5.328, 0.0], [0.0, 0.0, 44.341]], "sites_fractional": [["Si", 0.9959, 0.5013, 0.6171], ["Si", 0.159, 0.8308, 0.6181], ["Si", 0.9901, 0.9974, 0.6181], ["Si", 0.1587, 0.3337, 0.6192], ["Si", 0.3243, 0.6595, 0.6193], ["Si", 0.3334, 0.171, 0.6178], ["Si", 0.5021, 0.4994, 0.6176], ["Si", 0.6621, 0.828, 0.6156], ["Si", 0.4855, 0.989, 0.6212], ["Si", 0.6626, 0.3307, 0.619], ["Si", 0.8302, 0.6651, 0.6168], ["Si", 0.8252, 0.1628, 0.6182], ["C", 0.1634, 0.6665, 0.6034], ["C", 0.3268, 0.9989, 0.605], ["C", 0.1612, 0.166, 0.6057], ["C", 0.3306, 0.4961, 0.6048], ["C", 0.4928, 0.8279, 0.6048], ["C", 0.4993, 0.3334, 0.603], ["C", 0.6646, 0.6639, 0.6024], ["C", 0.8276, 0.9985, 0.6027], ["C", 0.6567, 0.1604, 0.6056], ["C", 0.8289, 0.4974, 0.6037], ["C", 0.9956, 0.8334, 0.6037], ["C", 0.9938, 0.3323, 0.6041], ["Si", 0.1665, 0.6668, 0.5612], ["Si", 0.3326, 0.9999, 0.5618], ["Si", 0.1657, 0.1668, 0.5619], ["Si", 0.3328, 0.4993, 0.5618], ["Si", 0.4983, 0.8326, 0.5617], ["Si", 0.5002, 0.3334, 0.561], ["Si", 0.6663, 0.6659, 0.5605], ["Si", 0.8326, 1.0, 0.5608], ["Si", 0.6642, 0.165, 0.5622], ["Si", 0.8324, 0.4992, 0.5612], ["Si", 0.9995, 0.8336, 0.5612], ["Si", 0.999, 0.3332, 0.5614], ["C", 0.1667, 0.5, 0.5472], ["C", 0.3333, 0.8333, 0.5472], ["C", 0.1667, 1.0, 0.5472], ["C", 0.3333, 0.3333, 0.5472], ["C", 0.5, 0.6667, 0.5472], ["C", 0.5, 0.1667, 0.5472], ["C", 0.6667, 0.5, 0.5472], ["C", 0.8333, 0.8333, 0.5472], ["C", 0.6667, 1.0, 0.5472], ["C", 0.8333, 0.3333, 0.5472], ["C", 0.0, 0.6667, 0.5472], ["C", 0.0, 0.1667, 0.5472], ["Si", 0.1667, 0.5, 0.5045], ["Si", 0.3333, 0.8333, 0.5045], ["Si", 0.1667, 1.0, 0.5045], ["Si", 0.3333, 0.3333, 0.5045], ["Si", 0.5, 0.6667, 0.5045], ["Si", 0.5, 0.1667, 0.5045], ["Si", 0.6667, 0.5, 0.5045], ["Si", 0.8333, 0.8333, 0.5045], ["Si", 0.6667, 1.0, 0.5045], ["Si", 0.8333, 0.3333, 0.5045], ["Si", 0.0, 0.6667, 0.5045], ["Si", 0.0, 0.1667, 0.5045], ["C", 0.1667, 0.6667, 0.4902], ["C", 0.3333, 0.0, 0.4902], ["C", 0.1667, 0.1667, 0.4902], ["C", 0.3333, 0.5, 0.4902], ["C", 0.5, 0.8333, 0.4902], ["C", 0.5, 0.3333, 0.4902], ["C", 0.6667, 0.6667, 0.4902], ["C", 0.8333, 0.0, 0.4902], ["C", 0.6667, 0.1667, 0.4902], ["C", 0.8333, 0.5, 0.4902], ["C", 0.0, 0.8333, 0.4902], ["C", 0.0, 0.3333, 0.4902], ["Si", 0.1667, 0.6667, 0.4477], ["Si", 0.3333, 0.0, 0.4477], ["Si", 0.1667, 0.1667, 0.4477], ["Si", 0.3333, 0.5, 0.4477], ["Si", 0.5, 0.8333, 0.4477], ["Si", 0.5, 0.3333, 0.4477], ["Si", 0.6667, 0.6667, 0.4477], ["Si", 0.8333, 0.0, 0.4477], ["Si", 0.6667, 0.1667, 0.4477], ["Si", 0.8333, 0.5, 0.4477], ["Si", 0.0, 0.8333, 0.4477], ["Si", 0.0, 0.3333, 0.4477], ["C", 1.0, 0.5, 0.4336], ["C", 0.1667, 0.8333, 0.4336], ["C", 0.0, 0.0, 0.4336], ["C", 0.1667, 0.3333, 0.4336], ["C", 0.3333, 0.6667, 0.4336], ["C", 0.3333, 0.1667, 0.4336], ["C", 0.5, 0.5, 0.4336], ["C", 0.6667, 0.8333, 0.4336], ["C", 0.5, 1.0, 0.4336], ["C", 0.6667, 0.3333, 0.4336], ["C", 0.8333, 0.6667, 0.4336], ["C", 0.8333, 0.1667, 0.4336], ["Si", 1.0, 0.5, 0.3909], ["Si", 0.1667, 0.8333, 0.3909], ["Si", 0.0, 0.0, 0.3909], ["Si", 0.1667, 0.3333, 0.3909], ["Si", 0.3333, 0.6667, 0.3909], ["Si", 0.3333, 0.1667, 0.3909], ["Si", 0.5, 0.5, 0.3909], ["Si", 0.6667, 0.8333, 0.3909], ["Si", 0.5, 1.0, 0.3909], ["Si", 0.6667, 0.3333, 0.3909], ["Si", 0.8333, 0.6667, 0.3909], ["Si", 0.8333, 0.1667, 0.3909], ["C", 0.1667, 0.6667, 0.3767], ["C", 0.3333, 0.0, 0.3767], ["C", 0.1667, 0.1667, 0.3767], ["C", 0.3333, 0.5, 0.3767], ["C", 0.5, 0.8333, 0.3767], ["C", 0.5, 0.3333, 0.3767], ["C", 0.6667, 0.6667, 0.3767], ["C", 0.8333, 0.0, 0.3767], ["C", 0.6667, 0.1667, 0.3767], ["C", 0.8333, 0.5, 0.3767], ["C", 0.0, 0.8333, 0.3767], ["C", 0.0, 0.3333, 0.3767], ["H", 0.1667, 0.6667, 0.3525], ["H", 0.3333, 0.0, 0.3525], ["H", 0.1667, 0.1667, 0.3525], ["H", 0.3333, 0.5, 0.3525], ["H", 0.5, 0.8333, 0.3525], ["H", 0.5, 0.3333, 0.3525], ["H", 0.6667, 0.6667, 0.3525], ["H", 0.8333, 0.0, 0.3525], ["H", 0.6667, 0.1667, 0.3525], ["H", 0.8333, 0.5, 0.3525], ["H", 0.0, 0.8333, 0.3525], ["H", 0.0, 0.3333, 0.3525], ["Si", 0.0033, 0.5029, 0.0017], ["Si", 0.1724, 0.8448, 0.9993], ["Si", 0.0038, 0.0028, 0.9997], ["Si", 0.1743, 0.3471, 0.0009], ["Si", 0.354, 0.6766, 0.9995], ["Si", 0.3418, 0.1755, 0.0007], ["Si", 0.5014, 0.5015, 0.0007], ["Si", 0.6785, 0.85, 0.0008], ["Si", 0.4995, 0.0062, 0.9977], ["Si", 0.6712, 0.3424, 0.0006], ["Si", 0.8417, 0.67, 0.9992], ["Si", 0.8469, 0.1763, 0.0007], ["C", 0.1768, 0.6745, 0.0111], ["C", 0.3365, 0.0067, 0.0147], ["C", 0.1711, 0.1737, 0.0124], ["C", 0.3406, 0.5073, 0.0156], ["C", 0.5089, 0.8452, 0.0142], ["C", 0.5054, 0.3391, 0.0156], ["C", 0.672, 0.6733, 0.012], ["C", 0.8431, 0.0089, 0.0154], ["C", 0.6724, 0.1722, 0.0118], ["C", 0.8383, 0.5049, 0.0154], ["C", 0.0042, 0.8376, 0.0142], ["C", 0.0072, 0.341, 0.016], ["Si", 0.1689, 0.6684, 0.0559], ["Si", 0.3337, 0.0009, 0.0568], ["Si", 0.1672, 0.1676, 0.0563], ["Si", 0.3344, 0.5013, 0.0574], ["Si", 0.5012, 0.8356, 0.0566], ["Si", 0.5008, 0.3341, 0.0574], ["Si", 0.6676, 0.6677, 0.056], ["Si", 0.8349, 0.0013, 0.0573], ["Si", 0.6673, 0.1672, 0.0559], ["Si", 0.8338, 0.5007, 0.0573], ["Si", 0.0006, 0.834, 0.0567], ["Si", 0.0009, 0.3343, 0.0576], ["C", 0.1667, 0.5, 0.0709], ["C", 0.3333, 0.8333, 0.0709], ["C", 0.1667, 1.0, 0.0709], ["C", 0.3333, 0.3333, 0.0709], ["C", 0.5, 0.6667, 0.0709], ["C", 0.5, 0.1667, 0.0709], ["C", 0.6667, 0.5, 0.0709], ["C", 0.8333, 0.8333, 0.0709], ["C", 0.6667, 1.0, 0.0709], ["C", 0.8333, 0.3333, 0.0709], ["C", 0.0, 0.6667, 0.0709], ["C", 0.0, 0.1667, 0.0709], ["Si", 0.1667, 0.5, 0.1136], ["Si", 0.3333, 0.8333, 0.1136], ["Si", 0.1667, 1.0, 0.1136], ["Si", 0.3333, 0.3333, 0.1136], ["Si", 0.5, 0.6667, 0.1136], ["Si", 0.5, 0.1667, 0.1136], ["Si", 0.6667, 0.5, 0.1136], ["Si", 0.8333, 0.8333, 0.1136], ["Si", 0.6667, 1.0, 0.1136], ["Si", 0.8333, 0.3333, 0.1136], ["Si", 0.0, 0.6667, 0.1136], ["Si", 0.0, 0.1667, 0.1136], ["C", 0.1667, 0.6667, 0.1278], ["C", 0.3333, 0.0, 0.1278], ["C", 0.1667, 0.1667, 0.1278], ["C", 0.3333, 0.5, 0.1278], ["C", 0.5, 0.8333, 0.1278], ["C", 0.5, 0.3333, 0.1278], ["C", 0.6667, 0.6667, 0.1278], ["C", 0.8333, 0.0, 0.1278], ["C", 0.6667, 0.1667, 0.1278], ["C", 0.8333, 0.5, 0.1278], ["C", 0.0, 0.8333, 0.1278], ["C", 0.0, 0.3333, 0.1278], ["Si", 0.1667, 0.6667, 0.1704], ["Si", 0.3333, 0.0, 0.1704], ["Si", 0.1667, 0.1667, 0.1704], ["Si", 0.3333, 0.5, 0.1704], ["Si", 0.5, 0.8333, 0.1704], ["Si", 0.5, 0.3333, 0.1704], ["Si", 0.6667, 0.6667, 0.1704], ["Si", 0.8333, 0.0, 0.1704], ["Si", 0.6667, 0.1667, 0.1704], ["Si", 0.8333, 0.5, 0.1704], ["Si", 0.0, 0.8333, 0.1704], ["Si", 0.0, 0.3333, 0.1704], ["C", 1.0, 0.5, 0.1844], ["C", 0.1667, 0.8333, 0.1844], ["C", 0.0, 0.0, 0.1844], ["C", 0.1667, 0.3333, 0.1844], ["C", 0.3333, 0.6667, 0.1844], ["C", 0.3333, 0.1667, 0.1844], ["C", 0.5, 0.5, 0.1844], ["C", 0.6667, 0.8333, 0.1844], ["C", 0.5, 1.0, 0.1844], ["C", 0.6667, 0.3333, 0.1844], ["C", 0.8333, 0.6667, 0.1844], ["C", 0.8333, 0.1667, 0.1844], ["Si", 1.0, 0.5, 0.2271], ["Si", 0.1667, 0.8333, 0.2271], ["Si", 0.0, 0.0, 0.2271], ["Si", 0.1667, 0.3333, 0.2271], ["Si", 0.3333, 0.6667, 0.2271], ["Si", 0.3333, 0.1667, 0.2271], ["Si", 0.5, 0.5, 0.2271], ["Si", 0.6667, 0.8333, 0.2271], ["Si", 0.5, 1.0, 0.2271], ["Si", 0.6667, 0.3333, 0.2271], ["Si", 0.8333, 0.6667, 0.2271], ["Si", 0.8333, 0.1667, 0.2271], ["C", 0.1667, 0.6667, 0.2414], ["C", 0.3333, 0.0, 0.2414], ["C", 0.1667, 0.1667, 0.2414], ["C", 0.3333, 0.5, 0.2414], ["C", 0.5, 0.8333, 0.2414], ["C", 0.5, 0.3333, 0.2414], ["C", 0.6667, 0.6667, 0.2414], ["C", 0.8333, 0.0, 0.2414], ["C", 0.6667, 0.1667, 0.2414], ["C", 0.8333, 0.5, 0.2414], ["C", 0.0, 0.8333, 0.2414], ["C", 0.0, 0.3333, 0.2414], ["H", 0.1667, 0.6667, 0.2655], ["H", 0.3333, 0.0, 0.2655], ["H", 0.1667, 0.1667, 0.2655], ["H", 0.3333, 0.5, 0.2655], ["H", 0.5, 0.8333, 0.2655], ["H", 0.5, 0.3333, 0.2655], ["H", 0.6667, 0.6667, 0.2655], ["H", 0.8333, 0.0, 0.2655], ["H", 0.6667, 0.1667, 0.2655], ["H", 0.8333, 0.5, 0.2655], ["H", 0.0, 0.8333, 0.2655], ["H", 0.0, 0.3333, 0.2655], ["O", 0.4059, 0.6761, 0.9638], ["Be", 0.9988, 0.7028, 0.8288], ["O", 0.204, 0.4481, 0.8629], ["Be", 0.0444, 0.356, 0.8536], ["O", 0.8636, 0.6575, 0.9629], ["Be", 0.0056, 0.9387, 0.7995], ["O", 0.1933, 0.2423, 0.9035], ["O", 0.439, 0.1848, 0.8641], ["Be", 0.4239, 0.4187, 0.7155], ["O", 0.2898, 0.4144, 0.7062], ["O", 0.2913, 0.5553, 0.7531], ["Be", 0.5006, 0.1844, 0.8304], ["O", 0.5173, 0.4949, 0.7434], ["Be", 0.3176, 0.0547, 0.8812], ["O", 0.671, 0.6899, 0.7015], ["Be", 0.9266, 0.7317, 0.7214], ["O", 0.996, 0.1914, 0.8629], ["Be", 0.4233, 0.5385, 0.7666], ["O", 0.0392, 0.3852, 0.9147], ["Be", 0.5189, 0.3463, 0.6668], ["O", 0.5922, 0.8877, 0.8191], ["Be", 0.7968, 0.8551, 0.712], ["Be", 0.0464, 0.733, 0.7786], ["Be", 0.9329, 0.2652, 0.759], ["Be", 0.6825, 0.6672, 0.6667], ["O", 0.0193, 0.8698, 0.769], ["O", 0.3318, 0.5354, 0.915], ["Be", 0.462, 0.9199, 0.7615], ["Be", 0.732, 0.005, 0.7298], ["Be", 0.7575, 0.9352, 0.8084], ["Be", 0.5647, 0.429, 0.8422], ["O", 0.8238, 0.1012, 0.8139], ["O", 0.5302, 0.3398, 0.8123], ["O", 0.1809, 0.3856, 0.9644], ["O", 0.933, 0.5934, 0.8025], ["O", 0.0026, 0.5178, 0.6545], ["Ca", 0.1465, 0.1072, 0.7485], ["Be", 0.9833, 0.4739, 0.8046], ["O", 0.0861, 0.2963, 0.7548], ["Be", 0.3458, 0.5095, 0.9493], ["O", 0.7628, 0.9692, 0.6983], ["Be", 0.2182, 0.6311, 0.7725], ["Be", 0.6621, 0.6079, 0.73], ["O", 0.6729, 0.8168, 0.6524], ["O", 0.9569, 0.8814, 0.709], ["O", 0.1603, 0.1478, 0.6949], ["Be", 0.5165, 0.2797, 0.7332], ["O", 0.8053, 0.1669, 0.7384], ["O", 0.6686, 0.3087, 0.7377], ["O", 0.803, 0.6594, 0.7475], ["Be", 0.3513, 0.0355, 0.9477], ["O", 0.8839, 0.0722, 0.9149], ["O", 0.6572, 0.1901, 0.8313], ["O", 0.6095, 0.7192, 0.9169], ["Be", 0.6108, 0.8021, 0.7555], ["O", 0.1359, 0.0723, 0.8113], ["O", 0.269, 0.7806, 0.7055], ["O", 0.9447, 0.7213, 0.8585], ["Be", 0.7499, 0.3094, 0.8586], ["O", 0.9856, 0.9827, 0.9622], ["Be", 0.5116, 0.3505, 0.9498], ["Be", 0.9854, 0.6685, 0.6685], ["O", 0.6756, 0.4147, 0.8647], ["O", 0.9807, 0.4772, 0.9649], ["O", 0.3282, 0.3981, 0.7897], ["Be", 0.7067, 0.2087, 0.757], ["Ca", 0.7293, 0.4648, 0.7778], ["O", 0.8649, 0.4972, 0.9168], ["Be", 0.4261, 0.0961, 0.7768], ["O", 0.301, 0.0158, 0.7003], ["O", 0.8553, 0.3249, 0.7825], ["Be", 0.1975, 0.41, 0.8997], ["Be", 0.8072, 0.9984, 0.6656], ["Be", 0.3165, 0.214, 0.9167], ["O", 0.8905, 0.1863, 0.9646], ["Be", 0.5422, 0.3115, 0.8855], ["O", 0.4635, 0.3075, 0.7021], ["O", 0.4584, 0.4705, 0.8536], ["O", 0.1101, 0.6692, 0.755], ["O", 0.9712, 0.6404, 0.703], ["Be", 0.3714, 0.5469, 0.8563], ["Ca", 0.4846, 0.7904, 0.6887], ["O", 0.3755, 0.0464, 0.8119], ["O", 0.6985, 0.8865, 0.9642], ["O", 0.4447, 0.951, 0.657], ["O", 0.3304, 0.9525, 0.758], ["Be", 0.2883, 0.8904, 0.677], ["O", 0.834, 0.6677, 0.6542], ["Be", 0.8482, 0.8094, 0.7672], ["Be", 0.023, 0.3505, 0.9503], ["O", 0.486, 0.3363, 0.9152], ["O", 0.7725, 0.2386, 0.8893], ["Ca", 0.0999, 0.6611, 0.9267], ["Be", 0.7779, 0.0946, 0.8944], ["O", 0.1689, 0.8689, 0.962], ["O", 0.6688, 0.3723, 0.9639], ["Ca", 0.8341, 0.3442, 0.6927], ["Be", 0.1934, 0.298, 0.6838], ["Ca", 0.2395, 0.2474, 0.8478], ["Be", 0.4141, 0.3215, 0.7881], ["O", 0.1375, 0.5042, 0.7979], ["O", 0.0136, 0.8224, 0.9121], ["O", 0.5797, 0.0803, 0.7779], ["Be", 0.0331, 0.8777, 0.9445], ["O", 0.3001, 0.6363, 0.6557], ["O", 0.5369, 0.5072, 0.6546], ["O", 0.7739, 0.8843, 0.7485], ["O", 0.8184, 0.1461, 0.6547], ["O", 0.5415, 0.6893, 0.7805], ["O", 0.5528, 0.8881, 0.7386], ["O", 0.3608, 0.7856, 0.7881], ["O", 0.1433, 0.8203, 0.812], ["O", 0.3099, 0.0586, 0.9152], ["Be", 0.4791, 0.7613, 0.7999], ["Be", 0.8223, 0.2518, 0.8151], ["Be", 0.8275, 0.4961, 0.9508], ["Be", 0.1943, 0.4159, 0.7787], ["O", 0.4628, 0.7097, 0.8665], ["Be", 0.1924, 0.4492, 0.7272], ["Be", 0.3142, 0.1542, 0.6881], ["O", 0.9215, 0.3762, 0.8386], ["Be", 0.887, 0.371, 0.9068], ["O", 0.1454, 0.3503, 0.6561], ["Be", 0.0357, 0.9974, 0.6851], ["Be", 0.026, 0.1644, 0.8977], ["O", 0.8386, 0.8574, 0.8033], ["O", 0.3667, 0.1863, 0.9639], ["Be", 0.1135, 0.643, 0.7184], ["Be", 0.8523, 0.0861, 0.8484], ["Be", 0.0494, 0.8484, 0.8779], ["Be", 0.4713, 0.6547, 0.8994], ["Be", 0.5858, 0.8536, 0.8552], ["O", 0.467, 0.9995, 0.9619], ["Ca", 0.7717, 0.6353, 0.8963], ["Be", 0.6273, 0.0546, 0.8109], ["O", 0.9612, 0.9945, 0.6548], ["O", 0.1396, 0.8167, 0.6554], ["O", 0.4722, 0.4717, 0.964], ["Be", 0.1478, 0.5111, 0.6705], ["O", 0.7216, 0.9821, 0.8681], ["O", 0.1837, 0.9731, 0.862], ["O", 0.656, 0.3353, 0.6561], ["Be", 0.2067, 0.9845, 0.8259], ["Be", 0.5741, 0.7626, 0.946], ["O", 0.0982, 0.4878, 0.7057], ["Be", 0.8645, 0.0304, 0.9486], ["O", 0.3617, 0.2067, 0.654], ["Be", 0.2888, 0.9105, 0.7245], ["Be", 0.2931, 0.8824, 0.7963], ["O", 0.4086, 0.2209, 0.7615]]}, "structure_after_r2scan": {"lattice_angstrom": [[9.228, 5.328, 0.0], [-9.228, 5.328, 0.0], [0.0, 0.0, 44.341]], "sites_fractional": [["Si", 0.9951, 0.4984, 0.6167], ["Si", 0.1589, 0.8282, 0.6178], ["Si", 0.9905, 0.9951, 0.618], ["Si", 0.1586, 0.331, 0.6186], ["Si", 0.3241, 0.6573, 0.6187], ["Si", 0.3328, 0.1681, 0.6175], ["Si", 0.5014, 0.4965, 0.6174], ["Si", 0.6618, 0.8254, 0.6156], ["Si", 0.4854, 0.9872, 0.621], ["Si", 0.6627, 0.3282, 0.6187], ["Si", 0.8303, 0.6629, 0.6167], ["Si", 0.8247, 0.1598, 0.6182], ["C", 0.1628, 0.6642, 0.6032], ["C", 0.3266, 0.9968, 0.6049], ["C", 0.1611, 0.1637, 0.6055], ["C", 0.3305, 0.4941, 0.6046], ["C", 0.4931, 0.8263, 0.6048], ["C", 0.4988, 0.3307, 0.6029], ["C", 0.6641, 0.6617, 0.6024], ["C", 0.8275, 0.9961, 0.6028], ["C", 0.6569, 0.1584, 0.6055], ["C", 0.8284, 0.4954, 0.6036], ["C", 0.9956, 0.8314, 0.6036], ["C", 0.993, 0.3295, 0.604], ["Si", 0.1664, 0.6665, 0.5611], ["Si", 0.3325, 0.9995, 0.5618], ["Si", 0.1656, 0.1662, 0.5618], ["Si", 0.3331, 0.4989, 0.5616], ["Si", 0.4984, 0.8323, 0.5617], ["Si", 0.5002, 0.3331, 0.561], ["Si", 0.6663, 0.6655, 0.5605], ["Si", 0.8324, 0.9996, 0.5609], ["Si", 0.6642, 0.1647, 0.5621], ["Si", 0.8322, 0.4988, 0.5611], ["Si", 0.9994, 0.8333, 0.5612], ["Si", 0.9986, 0.3326, 0.5614], ["C", 0.1667, 0.5, 0.5472], ["C", 0.3333, 0.8333, 0.5472], ["C", 0.1667, 1.0, 0.5472], ["C", 0.3333, 0.3333, 0.5472], ["C", 0.5, 0.6667, 0.5472], ["C", 0.5, 0.1667, 0.5472], ["C", 0.6667, 0.5, 0.5472], ["C", 0.8333, 0.8333, 0.5472], ["C", 0.6667, 1.0, 0.5472], ["C", 0.8333, 0.3333, 0.5472], ["C", 0.0, 0.6667, 0.5472], ["C", 0.0, 0.1667, 0.5472], ["Si", 0.1667, 0.5, 0.5045], ["Si", 0.3333, 0.8333, 0.5045], ["Si", 0.1667, 1.0, 0.5045], ["Si", 0.3333, 0.3333, 0.5045], ["Si", 0.5, 0.6667, 0.5045], ["Si", 0.5, 0.1667, 0.5045], ["Si", 0.6667, 0.5, 0.5045], ["Si", 0.8333, 0.8333, 0.5045], ["Si", 0.6667, 1.0, 0.5045], ["Si", 0.8333, 0.3333, 0.5045], ["Si", 0.0, 0.6667, 0.5045], ["Si", 0.0, 0.1667, 0.5045], ["C", 0.1667, 0.6667, 0.4902], ["C", 0.3333, 0.0, 0.4902], ["C", 0.1667, 0.1667, 0.4902], ["C", 0.3333, 0.5, 0.4902], ["C", 0.5, 0.8333, 0.4902], ["C", 0.5, 0.3333, 0.4902], ["C", 0.6667, 0.6667, 0.4902], ["C", 0.8333, 0.0, 0.4902], ["C", 0.6667, 0.1667, 0.4902], ["C", 0.8333, 0.5, 0.4902], ["C", 0.0, 0.8333, 0.4902], ["C", 0.0, 0.3333, 0.4902], ["Si", 0.1667, 0.6667, 0.4477], ["Si", 0.3333, 0.0, 0.4477], ["Si", 0.1667, 0.1667, 0.4477], ["Si", 0.3333, 0.5, 0.4477], ["Si", 0.5, 0.8333, 0.4477], ["Si", 0.5, 0.3333, 0.4477], ["Si", 0.6667, 0.6667, 0.4477], ["Si", 0.8333, 0.0, 0.4477], ["Si", 0.6667, 0.1667, 0.4477], ["Si", 0.8333, 0.5, 0.4477], ["Si", 0.0, 0.8333, 0.4477], ["Si", 0.0, 0.3333, 0.4477], ["C", 1.0, 0.5, 0.4336], ["C", 0.1667, 0.8333, 0.4336], ["C", 0.0, 0.0, 0.4336], ["C", 0.1667, 0.3333, 0.4336], ["C", 0.3333, 0.6667, 0.4336], ["C", 0.3333, 0.1667, 0.4336], ["C", 0.5, 0.5, 0.4336], ["C", 0.6667, 0.8333, 0.4336], ["C", 0.5, 1.0, 0.4336], ["C", 0.6667, 0.3333, 0.4336], ["C", 0.8333, 0.6667, 0.4336], ["C", 0.8333, 0.1667, 0.4336], ["Si", 1.0, 0.5, 0.3909], ["Si", 0.1667, 0.8333, 0.3909], ["Si", 0.0, 0.0, 0.3909], ["Si", 0.1667, 0.3333, 0.3909], ["Si", 0.3333, 0.6667, 0.3909], ["Si", 0.3333, 0.1667, 0.3909], ["Si", 0.5, 0.5, 0.3909], ["Si", 0.6667, 0.8333, 0.3909], ["Si", 0.5, 1.0, 0.3909], ["Si", 0.6667, 0.3333, 0.3909], ["Si", 0.8333, 0.6667, 0.3909], ["Si", 0.8333, 0.1667, 0.3909], ["C", 0.1667, 0.6667, 0.3767], ["C", 0.3333, 0.0, 0.3767], ["C", 0.1667, 0.1667, 0.3767], ["C", 0.3333, 0.5, 0.3767], ["C", 0.5, 0.8333, 0.3767], ["C", 0.5, 0.3333, 0.3767], ["C", 0.6667, 0.6667, 0.3767], ["C", 0.8333, 0.0, 0.3767], ["C", 0.6667, 0.1667, 0.3767], ["C", 0.8333, 0.5, 0.3767], ["C", 0.0, 0.8333, 0.3767], ["C", 0.0, 0.3333, 0.3767], ["H", 0.1667, 0.6667, 0.3525], ["H", 0.3333, 0.0, 0.3525], ["H", 0.1667, 0.1667, 0.3525], ["H", 0.3333, 0.5, 0.3525], ["H", 0.5, 0.8333, 0.3525], ["H", 0.5, 0.3333, 0.3525], ["H", 0.6667, 0.6667, 0.3525], ["H", 0.8333, 0.0, 0.3525], ["H", 0.6667, 0.1667, 0.3525], ["H", 0.8333, 0.5, 0.3525], ["H", 0.0, 0.8333, 0.3525], ["H", 0.0, 0.3333, 0.3525], ["Si", 0.0017, 0.4995, 0.0016], ["Si", 0.1708, 0.8401, 0.9994], ["Si", 0.0013, 0.9981, 0.9997], ["Si", 0.1722, 0.3429, 0.001], ["Si", 0.3514, 0.6729, 0.9994], ["Si", 0.3392, 0.1716, 0.0006], ["Si", 0.4996, 0.498, 0.0005], ["Si", 0.6758, 0.8463, 0.0007], ["Si", 0.4975, 0.0022, 0.9977], ["Si", 0.6696, 0.3398, 0.0005], ["Si", 0.8414, 0.6686, 0.9995], ["Si", 0.8446, 0.1723, 0.0005], ["C", 0.1751, 0.6707, 0.0112], ["C", 0.335, 0.0036, 0.0147], ["C", 0.1691, 0.1702, 0.0123], ["C", 0.339, 0.5042, 0.0156], ["C", 0.5068, 0.8416, 0.0142], ["C", 0.5036, 0.3359, 0.0155], ["C", 0.6709, 0.6705, 0.0117], ["C", 0.8409, 0.0054, 0.0153], ["C", 0.6709, 0.1697, 0.0115], ["C", 0.837, 0.5028, 0.0152], ["C", 0.0037, 0.8349, 0.0146], ["C", 0.0052, 0.3376, 0.0159], ["Si", 0.1687, 0.6676, 0.0559], ["Si", 0.3334, 0.0004, 0.0567], ["Si", 0.1667, 0.1669, 0.0562], ["Si", 0.3342, 0.5007, 0.0573], ["Si", 0.5008, 0.835, 0.0566], ["Si", 0.5005, 0.3335, 0.0573], ["Si", 0.6673, 0.6671, 0.056], ["Si", 0.8346, 0.0009, 0.0572], ["Si", 0.667, 0.1667, 0.0557], ["Si", 0.8336, 0.5003, 0.0572], ["Si", 0.0005, 0.8336, 0.0568], ["Si", 0.0006, 0.3337, 0.0575], ["C", 0.1667, 0.5, 0.0709], ["C", 0.3333, 0.8333, 0.0709], ["C", 0.1667, 1.0, 0.0709], ["C", 0.3333, 0.3333, 0.0709], ["C", 0.5, 0.6667, 0.0709], ["C", 0.5, 0.1667, 0.0709], ["C", 0.6667, 0.5, 0.0709], ["C", 0.8333, 0.8333, 0.0709], ["C", 0.6667, 1.0, 0.0709], ["C", 0.8333, 0.3333, 0.0709], ["C", 0.0, 0.6667, 0.0709], ["C", 0.0, 0.1667, 0.0709], ["Si", 0.1667, 0.5, 0.1136], ["Si", 0.3333, 0.8333, 0.1136], ["Si", 0.1667, 1.0, 0.1136], ["Si", 0.3333, 0.3333, 0.1136], ["Si", 0.5, 0.6667, 0.1136], ["Si", 0.5, 0.1667, 0.1136], ["Si", 0.6667, 0.5, 0.1136], ["Si", 0.8333, 0.8333, 0.1136], ["Si", 0.6667, 1.0, 0.1136], ["Si", 0.8333, 0.3333, 0.1136], ["Si", 0.0, 0.6667, 0.1136], ["Si", 0.0, 0.1667, 0.1136], ["C", 0.1667, 0.6667, 0.1278], ["C", 0.3333, 0.0, 0.1278], ["C", 0.1667, 0.1667, 0.1278], ["C", 0.3333, 0.5, 0.1278], ["C", 0.5, 0.8333, 0.1278], ["C", 0.5, 0.3333, 0.1278], ["C", 0.6667, 0.6667, 0.1278], ["C", 0.8333, 0.0, 0.1278], ["C", 0.6667, 0.1667, 0.1278], ["C", 0.8333, 0.5, 0.1278], ["C", 0.0, 0.8333, 0.1278], ["C", 0.0, 0.3333, 0.1278], ["Si", 0.1667, 0.6667, 0.1704], ["Si", 0.3333, 0.0, 0.1704], ["Si", 0.1667, 0.1667, 0.1704], ["Si", 0.3333, 0.5, 0.1704], ["Si", 0.5, 0.8333, 0.1704], ["Si", 0.5, 0.3333, 0.1704], ["Si", 0.6667, 0.6667, 0.1704], ["Si", 0.8333, 0.0, 0.1704], ["Si", 0.6667, 0.1667, 0.1704], ["Si", 0.8333, 0.5, 0.1704], ["Si", 0.0, 0.8333, 0.1704], ["Si", 0.0, 0.3333, 0.1704], ["C", 1.0, 0.5, 0.1844], ["C", 0.1667, 0.8333, 0.1844], ["C", 0.0, 0.0, 0.1844], ["C", 0.1667, 0.3333, 0.1844], ["C", 0.3333, 0.6667, 0.1844], ["C", 0.3333, 0.1667, 0.1844], ["C", 0.5, 0.5, 0.1844], ["C", 0.6667, 0.8333, 0.1844], ["C", 0.5, 1.0, 0.1844], ["C", 0.6667, 0.3333, 0.1844], ["C", 0.8333, 0.6667, 0.1844], ["C", 0.8333, 0.1667, 0.1844], ["Si", 1.0, 0.5, 0.2271], ["Si", 0.1667, 0.8333, 0.2271], ["Si", 0.0, 0.0, 0.2271], ["Si", 0.1667, 0.3333, 0.2271], ["Si", 0.3333, 0.6667, 0.2271], ["Si", 0.3333, 0.1667, 0.2271], ["Si", 0.5, 0.5, 0.2271], ["Si", 0.6667, 0.8333, 0.2271], ["Si", 0.5, 1.0, 0.2271], ["Si", 0.6667, 0.3333, 0.2271], ["Si", 0.8333, 0.6667, 0.2271], ["Si", 0.8333, 0.1667, 0.2271], ["C", 0.1667, 0.6667, 0.2414], ["C", 0.3333, 0.0, 0.2414], ["C", 0.1667, 0.1667, 0.2414], ["C", 0.3333, 0.5, 0.2414], ["C", 0.5, 0.8333, 0.2414], ["C", 0.5, 0.3333, 0.2414], ["C", 0.6667, 0.6667, 0.2414], ["C", 0.8333, 0.0, 0.2414], ["C", 0.6667, 0.1667, 0.2414], ["C", 0.8333, 0.5, 0.2414], ["C", 0.0, 0.8333, 0.2414], ["C", 0.0, 0.3333, 0.2414], ["H", 0.1667, 0.6667, 0.2655], ["H", 0.3333, 0.0, 0.2655], ["H", 0.1667, 0.1667, 0.2655], ["H", 0.3333, 0.5, 0.2655], ["H", 0.5, 0.8333, 0.2655], ["H", 0.5, 0.3333, 0.2655], ["H", 0.6667, 0.6667, 0.2655], ["H", 0.8333, 0.0, 0.2655], ["H", 0.6667, 0.1667, 0.2655], ["H", 0.8333, 0.5, 0.2655], ["H", 0.0, 0.8333, 0.2655], ["H", 0.0, 0.3333, 0.2655], ["O", 0.4006, 0.6696, 0.9635], ["Be", 0.9942, 0.6821, 0.829], ["O", 0.1971, 0.4296, 0.8631], ["Be", 0.0369, 0.3369, 0.8544], ["O", 0.8705, 0.6623, 0.9627], ["Be", 0.0029, 0.9224, 0.8008], ["O", 0.1864, 0.2259, 0.9038], ["O", 0.4287, 0.1706, 0.864], ["Be", 0.429, 0.4121, 0.7147], ["O", 0.3028, 0.4194, 0.7032], ["O", 0.2857, 0.5351, 0.7526], ["Be", 0.4937, 0.1671, 0.8308], ["O", 0.5175, 0.4837, 0.7432], ["Be", 0.3134, 0.038, 0.8821], ["O", 0.673, 0.6807, 0.7015], ["Be", 0.9288, 0.7259, 0.7219], ["O", 0.9891, 0.172, 0.863], ["Be", 0.4201, 0.5215, 0.7668], ["O", 0.034, 0.3748, 0.9149], ["Be", 0.5186, 0.3399, 0.6664], ["O", 0.5848, 0.8673, 0.82], ["Be", 0.7975, 0.8459, 0.7121], ["Be", 0.0437, 0.7155, 0.7789], ["Be", 0.9252, 0.2357, 0.7619], ["Be", 0.6832, 0.6599, 0.6666], ["O", 0.0168, 0.8543, 0.7698], ["O", 0.3248, 0.5207, 0.9152], ["Be", 0.4594, 0.9028, 0.7615], ["Be", 0.7297, 0.9915, 0.7301], ["Be", 0.7504, 0.9161, 0.8093], ["Be", 0.5586, 0.4126, 0.8423], ["O", 0.8132, 0.0821, 0.8147], ["O", 0.5255, 0.3219, 0.8124], ["O", 0.1772, 0.3797, 0.9645], ["O", 0.9289, 0.5751, 0.8023], ["O", 0.0011, 0.5127, 0.6541], ["Ca", 0.1418, 0.0869, 0.7484], ["Be", 0.9789, 0.4548, 0.8047], ["O", 0.0703, 0.2481, 0.7622], ["Be", 0.341, 0.5008, 0.9497], ["O", 0.765, 0.9609, 0.6985], ["Be", 0.2118, 0.6106, 0.7723], ["Be", 0.6631, 0.5975, 0.73], ["O", 0.6732, 0.8129, 0.6524], ["O", 0.9601, 0.8775, 0.7097], ["O", 0.1612, 0.1462, 0.6951], ["Be", 0.5125, 0.2629, 0.733], ["O", 0.803, 0.1519, 0.7388], ["O", 0.6647, 0.2915, 0.7376], ["O", 0.8031, 0.6473, 0.7476], ["Be", 0.3428, 0.0228, 0.9484], ["O", 0.8775, 0.0568, 0.915], ["O", 0.6497, 0.1721, 0.8321], ["O", 0.6022, 0.7083, 0.9173], ["Be", 0.6068, 0.7866, 0.7551], ["O", 0.1333, 0.0494, 0.8143], ["O", 0.2705, 0.7739, 0.7049], ["O", 0.9376, 0.7015, 0.8584], ["Be", 0.7404, 0.2918, 0.8596], ["O", 0.9767, 0.9688, 0.9625], ["Be", 0.5083, 0.3445, 0.9498], ["Be", 0.9846, 0.664, 0.6683], ["O", 0.6679, 0.3972, 0.8651], ["O", 0.9768, 0.4722, 0.9648], ["O", 0.3284, 0.3847, 0.7897], ["Be", 0.7044, 0.1933, 0.7574], ["Ca", 0.7252, 0.4486, 0.7777], ["O", 0.8611, 0.4872, 0.917], ["Be", 0.424, 0.0795, 0.777], ["O", 0.2976, 0.0081, 0.7005], ["O", 0.8468, 0.3054, 0.7832], ["Be", 0.1901, 0.3936, 0.9004], ["Be", 0.8071, 0.9918, 0.6655], ["Be", 0.3109, 0.2, 0.9179], ["O", 0.8886, 0.1795, 0.9644], ["Be", 0.5333, 0.2969, 0.8857], ["O", 0.4632, 0.2974, 0.702], ["O", 0.4551, 0.4592, 0.853], ["O", 0.1082, 0.6548, 0.7547], ["O", 0.9731, 0.6365, 0.7028], ["Be", 0.3644, 0.5312, 0.8571], ["Ca", 0.4872, 0.7876, 0.6872], ["O", 0.3726, 0.0266, 0.8121], ["O", 0.6928, 0.8809, 0.9639], ["O", 0.4445, 0.9483, 0.6569], ["O", 0.3302, 0.938, 0.7576], ["Be", 0.2872, 0.8846, 0.6765], ["O", 0.8343, 0.6639, 0.6541], ["Be", 0.8458, 0.796, 0.768], ["Be", 0.0194, 0.341, 0.9505], ["O", 0.4805, 0.326, 0.9152], ["O", 0.7665, 0.2248, 0.89], ["Ca", 0.101, 0.6503, 0.9265], ["Be", 0.7697, 0.0799, 0.8954], ["O", 0.1652, 0.8589, 0.9621], ["O", 0.6684, 0.3729, 0.9638], ["Ca", 0.8294, 0.3265, 0.6919], ["Be", 0.1962, 0.2956, 0.6827], ["Ca", 0.2357, 0.2339, 0.8478], ["Be", 0.4109, 0.3047, 0.7881], ["O", 0.1321, 0.4847, 0.7972], ["O", 0.0045, 0.8022, 0.9126], ["O", 0.5774, 0.0627, 0.7782], ["Be", 0.0081, 0.8419, 0.9465], ["O", 0.2996, 0.6333, 0.6551], ["O", 0.5378, 0.502, 0.6545], ["O", 0.7705, 0.8693, 0.7487], ["O", 0.8158, 0.1399, 0.6549], ["O", 0.5379, 0.6745, 0.7801], ["O", 0.5493, 0.8727, 0.738], ["O", 0.3571, 0.7672, 0.7878], ["O", 0.1401, 0.7985, 0.8122], ["O", 0.3079, 0.0476, 0.9157], ["Be", 0.4737, 0.742, 0.8003], ["Be", 0.814, 0.2353, 0.8159], ["Be", 0.8298, 0.4917, 0.951], ["Be", 0.1846, 0.3878, 0.7792], ["O", 0.4511, 0.6947, 0.8674], ["Be", 0.2201, 0.4737, 0.722], ["Be", 0.3133, 0.148, 0.688], ["O", 0.9172, 0.3592, 0.8388], ["Be", 0.8806, 0.3587, 0.9075], ["O", 0.1435, 0.3458, 0.6555], ["Be", 0.0359, 0.9946, 0.6854], ["Be", 0.0197, 0.1438, 0.8978], ["O", 0.8347, 0.8418, 0.8038], ["O", 0.3629, 0.1797, 0.9636], ["Be", 0.1126, 0.6366, 0.718], ["Be", 0.8429, 0.0692, 0.8491], ["Be", 0.0438, 0.8246, 0.8787], ["Be", 0.4633, 0.6411, 0.9002], ["Be", 0.5764, 0.8372, 0.8561], ["O", 0.4626, 0.9913, 0.9619], ["Ca", 0.7647, 0.6191, 0.8963], ["Be", 0.6222, 0.0365, 0.8117], ["O", 0.962, 0.9908, 0.6549], ["O", 0.1395, 0.8128, 0.6551], ["O", 0.4682, 0.4654, 0.9639], ["Be", 0.1461, 0.5074, 0.6689], ["O", 0.7111, 0.9682, 0.8688], ["O", 0.1849, 0.9398, 0.8632], ["O", 0.6562, 0.3301, 0.656], ["Be", 0.2042, 0.9606, 0.8276], ["Be", 0.5676, 0.7557, 0.9462], ["O", 0.1034, 0.4855, 0.7044], ["Be", 0.8599, 0.0197, 0.9491], ["O", 0.3605, 0.2015, 0.6538], ["Be", 0.2907, 0.9026, 0.7242], ["Be", 0.2901, 0.8632, 0.7967], ["O", 0.4059, 0.2047, 0.7615]]}, "definitions": "The barrier for holes is the channel's valence edge less the insulator's, and that for electrons is the insulator's conduction edge less the channel's. By our own rule, the glass's valence edge passes over one filled level for every 20 anions, which in oxides usually puts it 0.2 to 0.7 eV under the highest, and with nitrogen can put it further. Its conduction edge passes over up to as many empty levels that are spread over fewer than ten atoms.", "run_times": ["r²SCAN and HSE06 on the channel's crystal (8 atoms): 8 s on 16 vCPUs (Intel Xeon).", "melt, quench and vibrations of the glass with PET-MAD, 6 runs (146 atoms): 3,150 to 4,422 s each on 4 vCPUs (AMD EPYC).", "r²SCAN relaxation of the glass in the DFT code, 6 runs (146 atoms): 110 to 325 s each on 16 vCPUs (Intel Xeon).", "levels of the glass in the DFT code, once with HSE06 and twice with dielectric-dependent PBE0, 6 runs (146 atoms): 280 to 797 s each on 16 vCPUs (Intel Xeon).", "melt and quench of the insulator on the channel with PET-MAD, 10 runs (318 atoms): 688 to 2,479 s each on 16 vCPUs (AMD EPYC, Intel Xeon).", "r²SCAN relaxation of the stack in the DFT code, 10 runs (414 atoms): 169 to 435 s each on 16 vCPUs (Intel Xeon)."]}